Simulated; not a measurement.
{"material": "amorphous Al₇₉Si₁₂B₉ oxide", "family": "silicate glasses and oxynitrides", "design": {"base": "Al", "second": "Si", "second_percent": 12, "third": "B", "third_percent": 9, "fourth": null, "fourth_percent": 0, "nitrogen": 0}, "nominal_atomic_percent": {"Al": 30.86, "B": 3.52, "O": 60.94, "Si": 4.69}, "method": "One cell of this glass, which learned potentials quenched from the melt and DFT then relaxed. One cell's values scatter about the glass's. Springs kept the hot anions from pairing. So fast a quench leaves more disorder than a real glass has, and the composition may really crystallise or unmix. VASP then calculated the cells in r²SCAN+rVV10 at one k-point, without spin. A cell counts as relaxed if no force is over 0.15 eV/Å. A learned potential proposes how the ions follow a strain or a field, and directions in which it slides are pinned. That can leave one cell's modulus a fifth too high. The moduli are Voigt's averages, an upper bound. Neighbours are counted within 1.32 times the cation's usual distance to its three nearest anions, and their means are over the cations. The mean bond length averages each kind of bond's median. The formation energy is from the elements' crystals and molecules, whose runs had their own cutoff and k-meshes, with no correction. The electrons' responses are plain r²SCAN's. The spectrum is of independent electrons on a finer mesh, with the empty bands raised by HSE06's shift. Tauc's line is fitted where α is 30,000 to 200,000 per cm, and no gap is given where it ends well below the cells' lowest transitions. The index is at 633 nm, from ε∞ in a finite field, with that spectrum's dispersion.", "check_against_measurements": {"summary": "Against measurements on dense films and bulk glasses of oxides and oxynitrides, this method's mean error, and its root-mean-square error in a change, were: density 1% low and 5% (45 cases); Young's modulus 18% low and 21% (29 cases); index 1% high and 3% (34 cases); dielectric constant κ 3% low and 37% (76 cases); Tauc gap 13% low and 23% (31 cases, and 1 with no value). Over amorphous materials of all sorts, they were 1% high and 2% for 50 bond lengths, and 1% high and 13% for 53 coordination numbers. No formation energy or thermal conductivity was compared.", "properties": {"density": {"bar": "met", "least_change_taken_as_resolved": "12%"}, "Young's modulus": {"bar": "missed, with an error in a change of 21% (23% among films), against a bar of 11% and 64% for predicting no change", "least_change_taken_as_resolved": "26%"}, "refractive index": {"bar": "missed, with an error in a change of 4.1% among films, against a bar of 3.5% and 19% for predicting no change", "least_change_taken_as_resolved": "7%"}, "dielectric constant κ": {"bar": "missed, with an error in a change of 37% (45% among films), against a bar of 15% and 90% for predicting no change", "least_change_taken_as_resolved": "45%"}, "Tauc gap": {"bar": "missed, with an error in a change of 23%, against a bar of 9% and 39% for predicting no change", "least_change_taken_as_resolved": "26%"}, "mean bond length": {"bar": "missed, with an error in a change of 2.7% among films, against a bar of 2% and 22% for predicting no change", "least_change_taken_as_resolved": "4%"}, "mean coordination number": {"bar": "missed, with an error in a change of 13% (15% among films), against a bar of 10% and 69% for predicting no change", "least_change_taken_as_resolved": "17%"}}}, "atoms_in_the_cell": {"Al": 30, "B": 4, "O": 59, "Si": 4}, "density_g_per_cm3": 2.853, "youngs_modulus_gpa": 122.469, "mean_coordination": 4.211, "mean_bond_length_angstrom": 1.743, "formation_energy_ev_per_atom": -3.102, "static_dielectric_constant": 6.673, "refractive_index": 1.62, "tauc_gap_ev": 6.01, "bulk_modulus_gpa": 83.183, "shear_modulus_gpa": 48.807, "electronic_dielectric_constant": 2.588, "hse06_gap_between_levels_at_gamma_ev": 5.663, "failures": [], "structure_from_the_learned_potential": {"cubic_cell_side_angstrom": 10.379, "positions_angstrom": {"Al": [[4.472, 5.048, 2.366], [5.159, 2.808, 5.935], [6.234, 3.939, 3.817], [2.231, 8.213, 3.546], [5.902, 10.066, 5.405], [5.287, 6.743, 5.083], [2.983, 2.91, 3.819], [8.287, 3.333, 9.619], [8.27, 4.23, 5.533], [1.036, 3.879, 9.288], [2.239, 9.117, 8.896], [1.868, 6.264, 9.49], [7.054, 5.867, 7.84], [9.717, 7.085, 2.555], [9.779, 9.536, 4.242], [9.252, 4.025, 2.479], [4.376, 5.154, 7.584], [4.605, 0.45, 7.809], [3.39, 7.804, 1.121], [6.578, 8.865, 9.586], [7.523, 0.735, 7.779], [1.579, 5.263, 2.055], [1.877, 0.783, 5.227], [8.348, 5.878, 0.238], [4.009, 0.284, 2.795], [10.08, 6.207, 7.175], [5.844, 2.251, 1.26], [2.868, 2.628, 7.695], [2.981, 1.349, 10.377], [8.173, 8.607, 6.957]], "B": [[7.812, 7.754, 4.418], [5.514, 6.952, 0.451], [9.947, 9.18, 8.338], [5.656, 3.141, 8.982]], "O": [[5.664, 3.794, 2.086], [5.29, 10.294, 3.842], [8.73, 9.817, 8.295], [3.268, 9.109, 2.307], [2.257, 7.852, 10.154], [0.699, 5.453, 5.937], [0.464, 5.595, 8.649], [4.497, 6.307, 1.151], [6.741, 6.557, 0.279], [0.441, 8.27, 3.408], [7.055, 1.34, 2.011], [8.418, 4.247, 0.951], [3.231, 5.711, 8.645], [1.59, 4.996, 0.343], [2.735, 1.189, 3.649], [5.336, 5.546, 3.824], [8.817, 8.293, 5.242], [4.283, 1.344, 1.277], [2.912, 4.24, 2.66], [7.436, 10.093, 6.28], [0.216, 0.347, 5.14], [7.35, 9.396, 0.66], [1.239, 3.372, 7.501], [8.021, 4.139, 3.733], [10.114, 2.855, 9.941], [1.492, 1.07, 0.819], [6.424, 2.871, 10.09], [7.148, 7.689, 8.195], [2.491, 2.773, 9.446], [1.73, 3.018, 5.02], [9.507, 6.983, 0.846], [0.011, 2.742, 2.208], [8.199, 5.087, 9.019], [2.885, 1.12, 6.754], [3.849, 3.756, 6.672], [8.634, 9.864, 2.994], [0.638, 9.701, 8.873], [9.632, 3.264, 5.787], [2.483, 8.209, 7.427], [4.711, 2.24, 8.553], [7.959, 2.329, 8.197], [4.702, 2.926, 4.245], [3.616, 7.336, 5.034], [6.135, 10.314, 8.661], [9.237, 0.782, 0.754], [4.637, 9.319, 6.557], [5.023, 8.154, 10.366], [6.591, 3.755, 5.644], [6.52, 7.977, 4.896], [2.411, 9.373, 4.984], [0.01, 5.391, 2.823], [2.397, 6.816, 2.392], [3.388, 0.033, 9.19], [5.77, 4.409, 8.425], [8.382, 5.725, 6.555], [8.14, 7.044, 3.346], [9.833, 7.949, 7.596], [5.528, 6.154, 6.718], [5.566, 1.221, 6.421]], "Si": [[8.033, 0.098, 1.632], [0.722, 3.832, 6.003], [3.277, 8.551, 6.1], [0.076, 1.811, 0.882]]}}, "structure_relaxed_by_dft": {"cubic_cell_side_angstrom": 10.357, "positions_angstrom": {"Al": [[4.455, 5.036, 2.36], [5.145, 2.805, 5.932], [6.215, 3.929, 3.808], [2.231, 8.185, 3.548], [5.902, 10.033, 5.376], [5.264, 6.741, 5.061], [2.972, 2.902, 3.813], [8.274, 3.339, 9.596], [8.248, 4.218, 5.518], [1.032, 3.857, 9.278], [2.234, 9.103, 8.893], [1.855, 6.247, 9.481], [7.034, 5.858, 7.817], [9.703, 7.074, 2.547], [9.757, 9.513, 4.254], [9.227, 4.006, 2.471], [4.359, 5.164, 7.566], [4.59, 0.451, 7.777], [3.379, 7.785, 1.123], [6.555, 8.851, 9.557], [7.496, 0.746, 7.735], [1.57, 5.244, 2.055], [1.866, 0.799, 5.223], [8.341, 5.878, 0.227], [3.999, 0.283, 2.785], [10.051, 6.196, 7.165], [5.851, 2.248, 1.259], [2.875, 2.629, 7.694], [2.994, 1.345, 0.003], [8.159, 8.592, 6.94]], "B": [[7.79, 7.738, 4.394], [5.502, 6.936, 0.438], [9.924, 9.179, 8.333], [5.659, 3.141, 8.949]], "O": [[5.644, 3.783, 2.08], [5.299, 10.299, 3.816], [8.707, 9.815, 8.272], [3.268, 9.085, 2.311], [2.24, 7.835, 10.14], [0.697, 5.44, 5.925], [0.465, 5.575, 8.628], [4.489, 6.296, 1.154], [6.729, 6.541, 0.26], [0.44, 8.25, 3.412], [7.085, 1.358, 1.996], [8.411, 4.248, 0.94], [3.237, 5.706, 8.658], [1.575, 4.971, 0.346], [2.728, 1.184, 3.638], [5.324, 5.538, 3.813], [8.8, 8.255, 5.237], [4.293, 1.335, 1.276], [2.899, 4.222, 2.655], [7.44, 10.073, 6.241], [0.204, 0.356, 5.15], [7.311, 9.369, 0.665], [1.24, 3.357, 7.5], [8.001, 4.115, 3.723], [10.089, 2.815, 9.921], [1.514, 1.052, 0.825], [6.416, 2.873, 10.067], [7.126, 7.682, 8.175], [2.5, 2.771, 9.443], [1.722, 2.991, 5.02], [9.505, 6.98, 0.836], [0.002, 2.715, 2.204], [8.191, 5.088, 8.988], [2.897, 1.12, 6.747], [3.834, 3.763, 6.66], [8.592, 9.814, 3.015], [0.639, 9.699, 8.87], [9.601, 3.248, 5.8], [2.465, 8.2, 7.417], [4.704, 2.244, 8.516], [7.923, 2.341, 8.172], [4.684, 2.925, 4.244], [3.586, 7.326, 5.008], [6.123, 10.296, 8.627], [9.258, 0.703, 0.769], [4.63, 9.299, 6.531], [5.001, 8.139, 10.325], [6.568, 3.758, 5.637], [6.49, 7.983, 4.859], [2.398, 9.37, 4.972], [0.002, 5.373, 2.821], [2.387, 6.795, 2.385], [3.393, 0.034, 9.172], [5.759, 4.42, 8.399], [8.359, 5.722, 6.527], [8.122, 7.015, 3.331], [9.811, 7.936, 7.59], [5.508, 6.164, 6.698], [5.576, 1.215, 6.4]], "Si": [[8.022, 0.075, 1.64], [0.717, 3.814, 6.005], [3.256, 8.542, 6.086], [0.084, 1.774, 0.882]]}}, "run_times": ["melt and quench on the learned potential PET-MAD-S 1.6 (with VASP's single points, to correct its pressure), 6 runs (97 to 102 atoms): 6,407 to 7,447 s each on 4 vCPUs (AMD EPYC).", "r²SCAN+rVV10 relaxation in VASP, 6 runs (97 to 102 atoms): 224 to 416 s each on 16 vCPUs (AMD EPYC).", "r²SCAN response to a field in VASP, 4 runs (97 to 100 atoms): 492 to 719 s each on 16 vCPUs (AMD EPYC).", "r²SCAN+rVV10 force constants in VASP, 4 runs (97 to 100 atoms): 397 to 549 s each on 16 vCPUs (AMD EPYC).", "r²SCAN+rVV10 elastic constants in VASP, 6 runs (97 to 102 atoms): 505 to 7,185 s each on 16 vCPUs (AMD EPYC, Intel Xeon).", "HSE06 levels in VASP, 4 runs (97 to 100 atoms): 76 to 114 s each on 16 vCPUs (AMD EPYC, Intel Xeon).", "r²SCAN optical spectrum in VASP, 4 runs (97 to 100 atoms): 295 to 844 s each on 16 vCPUs (AMD EPYC)."]}